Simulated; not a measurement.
{"formula": "SrPbAc2O6", "space_group": "R3", "property": "effective masses", "method": {"name": "r²SCAN without spin–orbit coupling or phonons, as the bare bands' conductivity masses, averaged over each edge's carriers at 300 K", "program": "The DFT code and BoltzTraP2 26.3.1", "known_error": "In our tests against HSE06 with spin–orbit coupling, r²SCAN's mean masses were 8% off for the electrons of 12 semiconductors and 13% off for the holes of nine, which were mostly too light."}, "notes": ["A carrier's mass is the harmonic mean over directions.", "The distance to the next band is the least at one k-point, among the states within 0.1 eV of the edge.", "Spin–orbit coupling on its heavy atoms can change the masses markedly.", "Coordinates of k are in the reciprocal axes of the conventional cell.", "The remaining notes are on the crystal's structure and ground state.", "The gap in r²SCAN is typically 20 to 30% too narrow, by our tests."], "structure": {"cell": {"a": 6.215, "c": 15.392}, "sites": [["Sr", "3a", 0, 0, 0], ["Pb", "3a", 0, 0, 0.4925], ["Ac", "3a", 0, 0, 0.2693], ["Ac", "3a", 0, 0, 0.7681], ["O", "9b", 0.0594, 0.3353, 0.5591], ["O", "9b", 0.0746, 0.6901, 0.0647]], "relaxed_in": "r²SCAN", "starting_structure": "a calculated one from the Alexandria database"}, "values": {"electron_mass_mₑ": 0.58, "electron_masses_by_direction_mₑ": {"in the ab plane": 0.59, "along c": 0.54}, "electron_density_of_states_mass_mₑ": 0.55, "effective_density_of_conduction_states_at_300_K_per_cm3": 1e+19, "conduction_bottom_at": "Γ", "distance_to_the_next_conduction_band_eV": 2.63, "hole_mass_mₑ": 2.6, "hole_masses_by_direction_mₑ": {"in the ab plane": 2.2, "along c": 4.8}, "hole_density_of_states_mass_mₑ": 5.4, "effective_density_of_valence_states_at_300_K_per_cm3": 3.1e+20, "valence_top_at": "zone-boundary point k = (0.5, 0, 0.5)", "distance_to_the_next_valence_band_eV": 0.06}, "ground_state": {"method": "r²SCAN", "program": "dft", "energy_above_hull_meV_per_atom": 49, "magnetic_order": "none"}, "run_times": {"this_property": ["r²SCAN single point with band energies (10 atoms, 4×4×4 k-mesh, bands at 60 k-points): 38 s on 4 vCPUs (Intel Xeon).", "r²SCAN single point with band energies, 4 runs (10 atoms, 4×4×4 k-mesh): from 29 s (bands at 270 k-points) to 39 s (bands at 320 k-points) on 16 vCPUs (Intel Xeon), summing to 2.4 min.", "BoltzTraP2, band interpolation and Boltzmann transport (10 atoms, 5 bands, 590 irreducible k-points): 6 s on 4 vCPUs (AMD EPYC).", "Together these used 41 vCPU-minutes."]}}